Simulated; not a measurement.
{"formula": "NaIrIn5", "space_group": "P4/mmm", "property": "relaxed structure and formation energy", "method": {"name": "r²SCAN", "program": "dft", "known_error": "On alloys and other crystals with few anions or none in our tests, it missed measured formation enthalpies by 0.05 eV per atom and volumes by 1.5% on average. Its competing phases and elements may have used any of our builds. Put on one zero, their energies agreed within 0.13 meV per atom in nine of ten, but about one magnetic run in fifty ended in another state."}, "notes": ["A learned potential took the relaxation's first steps, and DFT finished it. No distortion of lower symmetry was looked for, except any that an order of spins or orbitals brings, so the crystal may be unstable against one.", "The values with spin–orbit coupling rest on a further run, with no atom moved. All the others leave it out.", "The hull is built from a list of measured and predicted phases of these elements, in the same method. Most of those were relaxed by a learned potential and then loosely by DFT, which in a few left the potential's cell as it was.", "In our tests the cohesive energies of 22 transition metals missed by 0.4 eV per atom on average, and a compound carries its elements' errors in proportion.", "The states at the Fermi level are averaged over about 0.1 eV.", "A label such as In1 counts that element's sites, in the structure's order.", "The formation energy is relative to bcc Na, fcc Ir and tetragonal In.", "Our list of phases has no other structure of this formula, so none was compared."], "values": {"formation_energy_eV_per_atom": -0.239, "energy_above_hull_meV_per_atom": 27, "cohesive_energy_eV_per_atom": 3.12, "band_gap_eV": 0.0, "states_at_fermi_level_per_eV_per_atom": 0.35, "unenhanced_sommerfeld_coefficient_mJ_per_K2_per_mol_of_atoms": 0.83, "density_g_per_cm3": 8.14, "volume_Å3_per_atom": 23.0, "magnetic_order": "none", "formation_energy_with_spin_orbit_eV_per_atom": -0.236, "band_gap_with_spin_orbit_eV": 0.0, "states_at_fermi_level_with_spin_orbit_per_eV_per_atom": 0.35, "dimensions_of_bonding": 3, "is_polar": false, "nearest_neighbours_Å": {"Ir–In": 2.77, "In–In": 3.0, "Na–In": 3.22}, "neighbours": {"Na": "12 In (8 at 3.22 and 4 at 3.29 Å)", "Ir": "8 In at 2.77 Å [cube]", "In1": "8 In at 3.22 Å and 4 Na at 3.29 Å [cuboctahedron]", "In2": "2 Ir at 2.77 Å, 7 In (1 at 3.00, 2 at 3.22 and 4 at 3.29 Å) and 2 Na at 3.22 Å"}, "shortest_distances_of_other_pairs_Å": {"Na–Ir": 3.72}, "lowest_mixture_of_other_formulas": [{"formula": "NaIr2In8", "space_group": "Pbam", "share_of_atoms": 0.786, "formation_energy_eV_per_atom": -0.274, "structure_is_by_analogy": true}, {"formula": "NaIn2", "space_group": "Imma", "share_of_atoms": 0.214, "formation_energy_eV_per_atom": -0.238, "structure_is_from": "Alexandria"}], "energy_above_that_mixture_meV_per_atom": 27}, "structure": {"cell": {"a": 4.65, "c": 7.445}, "sites": [["Na", "1a", 0, 0, 0], ["Ir", "1b", 0, 0, 0.5], ["In", "1c", 0.5, 0.5, 0], ["In", "4i", 0, 0.5, 0.2986]], "relaxed_in": "r²SCAN", "before_relaxation": {"source": "a calculated one from the Alexandria database", "space_group": "P4/mmm", "cell": {"a": 4.662, "c": 7.654}, "sites": [["Na", "1a", 0, 0, 0], ["Ir", "1b", 0, 0, 0.5], ["In", "1c", 0.5, 0.5, 0], ["In", "4i", 0, 0.5, 0.2998]]}}, "notes_on_the_results": {"notes": ["The relaxed crystal is itself among the listed phases, one from Alexandria.", "No lower state came from starting with parallel or opposed spins."]}, "run_times": {"relaxation_and_ground_state": ["The learned potential PET-MAD, first guess at the structure, which DFT may not use (7 atoms): 15 s on 4 vCPUs (AMD EPYC).", "r²SCAN single point, 10 runs: from 8 s (7 atoms, 256 k-points, light settings) to 27 s (14 atoms, 96 k-points, spin-polarised, light settings) on 4 vCPUs (Intel Xeon), summing to 2.6 min.", "r²SCAN relaxation (7 atoms, 256 k-points, 5 steps): 12 s on 4 vCPUs (Intel Xeon).", "r²SCAN single point with band energies (7 atoms, 294 k-points, bands at 138 k-points): 18 s on 4 vCPUs (Intel Xeon).", "r²SCAN single point with density of states (7 atoms, 128 k-points, 1,024-point k-mesh for the density of states): 20 s on 4 vCPUs (Intel Xeon).", "r²SCAN+SOC single point with density of states (7 atoms, 128 k-points, 1,024-point k-mesh for the density of states): 15 s on 16 vCPUs (Intel Xeon).", "Together these used 19 vCPU-minutes."]}}